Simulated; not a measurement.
{"formula": "Cs2Li2TiO4", "space_group": "P-1", "property": "Seebeck coefficient against doping and temperature", "of": {"carriers": "holes"}, "method": {"name": "Boltzmann equation at a constant relaxation time, on HSE06's bands with spin–orbit coupling, as our own script fitted them to its levels and r²SCAN's", "program": "The DFT code and BoltzTraP2 26.3.1", "known_error": "In our only tests with gaps over 1 eV in r²SCAN, on three oxides and TiCoSb, whose gaps reach 2.2 eV, it fell short of all 14 measured coefficients, typically by a third. Our checks add no k-points between the lines that a note describes, so a value can occasionally be off by several times what they show, above all where many bands cross near an edge, as in a supercell."}, "notes": ["Each mass is that of one parabolic band with as many holes and the same conductivity or Seebeck coefficient.", "The values without an axis are for grains of all orientations side by side. In so low a symmetry the axes are the conductivity's principal ones, which are found anew at each doping and temperature.", "While one sign of carrier conducts, the coefficient depends on how the relaxation time changes with energy, and not on its length. The second set of values has scattering in proportion to the density of states, which in doped crystals missed measurements by more, nearly always falling short, and sometimes had the wrong sign.", "Doping only moves the Fermi level in the static crystal's bands, which is crude at 10²¹ per cm³. Phonon drag and polarons are left out, and whether the crystal can be so doped or so heated isn't calculated.", "The remaining notes are on the crystal's structure and ground state.", "In a wide-gap oxide of Ti, V, Nb, Ta, Mo or W, the gap in r²SCAN is typically 0 to 15% below the measured edge of absorption, by our tests."], "caution": "Some of these results are doubtful; see the notes after them.", "values": {"net_doping_per_cm3": [1e+18, 1e+19, 1e+20, 1e+21], "seebeck_coefficient_microvolt_per_K": {"300 K": [720, 522, 323, 126], "600 K": [777, 578, 380, 183], "900 K": [814, 616, 418, 221]}, "seebeck_coefficient_with_scattering_by_density_of_states_microvolt_per_K": {"300 K": [702, 503, 305, 106], "600 K": [754, 555, 357, 157], "900 K": [790, 591, 393, 194]}, "seebeck_coefficient_by_axis_microvolt_per_K": {"best conducting": {"300 K": [713, 514, 316, 121], "600 K": [775, 577, 379, 184], "900 K": [815, 616, 418, 221]}, "second": {"300 K": [724, 526, 327, 123], "600 K": [767, 568, 370, 167], "900 K": [798, 600, 401, 202]}, "third": {"300 K": [761, 563, 365, 176], "600 K": [834, 636, 437, 241], "900 K": [867, 669, 470, 272]}}, "conductivity_over_relaxation_time_1e18_per_ohm_m_s": {"300 K": [0.0048, 0.048, 0.48, 4.2], "600 K": [0.0033, 0.033, 0.33, 3.0], "900 K": [0.0024, 0.024, 0.24, 2.2]}, "conductivity_over_relaxation_time_by_axis_1e18_per_ohm_m_s": {"best conducting": {"300 K": [0.0079, 0.079, 0.78, 6.7], "600 K": [0.0053, 0.053, 0.52, 4.7], "900 K": [0.0038, 0.038, 0.38, 3.5]}, "second": {"300 K": [0.0057, 0.057, 0.57, 5.1], "600 K": [0.0039, 0.039, 0.38, 3.3], "900 K": [0.0027, 0.027, 0.26, 2.4]}, "third": {"300 K": [0.00082, 0.0082, 0.082, 0.85], "600 K": [0.00085, 0.0085, 0.085, 0.86], "900 K": [0.00081, 0.0081, 0.081, 0.8]}}, "fermi_level_below_the_valence_band_top_eV": {"300 K": [-0.17, -0.11, -0.05, 0.03], "600 K": [-0.38, -0.26, -0.14, -0.01], "900 K": [-0.61, -0.44, -0.26, -0.07]}, "conductivity_mass_in_electron_masses": {"300 K": [5.8, 5.8, 5.9, 6.7], "600 K": [8.5, 8.5, 8.6, 9.5], "900 K": [12, 12, 12, 13]}, "seebeck_mass_in_electron_masses": {"300 K": [5.8, 5.8, 5.7, 4.8], "600 K": [4.5, 4.5, 4.5, 4.1], "900 K": [4.0, 4.0, 4.0, 3.8]}, "highest_power_factor_over_relaxation_time_1e10_W_per_m_K2_s": {"300 K": 7.7, "600 K": 9.9, "900 K": 11}, "doping_at_that_power_factor_per_cm3": {"300 K": 5e+20, "600 K": 9e+20, "900 K": 1e+21}, "seebeck_coefficient_at_that_power_factor_microvolt_per_K": {"300 K": 184, "600 K": 190, "900 K": 221}, "gap_of_these_bands_eV": 5.58}, "structure": {"cell": {"a": 5.795, "b": 5.903, "c": 9.387, "alpha": 83.46, "beta": 74.31, "gamma": 86.66}, "sites": [["Cs", "2i", 0.0308, 0.1474, 0.2831], ["Cs", "2i", 0.2831, 0.7262, 0.0147], ["Li", "2i", 0.1932, 0.5846, 0.4248], ["Li", "2i", 0.4299, 0.1793, 0.4402], ["Ti", "2i", 0.36, 0.3189, 0.7099], ["O", "2i", 0.13, 0.3619, 0.6047], ["O", "2i", 0.2389, 0.2047, 0.8987], ["O", "2i", 0.4038, 0.8626, 0.4021], ["O", "2i", 0.4767, 0.4265, 0.291]], "relaxed_in": "r²SCAN", "starting_structure": "a calculated one from the Materials Project"}, "ground_state": {"method": "r²SCAN", "program": "dft", "energy_above_hull_meV_per_atom": 0, "magnetic_order": "none"}, "notes_on_the_results": {"notes": ["The holes are so heavy that they may hop rather than move in bands, which the calculation assumes.", "The bands are r²SCAN's, corrected by a fit to HSE06's own levels at 38 k-points. Near the edges the fit misses a point that is left out of it by about 6 meV, on average.", "The bands have a gap of 5.58 eV, against a gap of 4.71 eV in r²SCAN with spin–orbit coupling.", "Within 0.3 eV of their top, the valence bands have maxima at the zone-boundary point k = (0, 0.5, 0.5) (one valley), at the zone-boundary point k = (0, 0, 0.5) (one valley, 0.12 eV lower) and at a point near k = (0.04, −0.07, 0.1) (2 valleys, 0.16 eV lower). Here k is in the reciprocal axes of the conventional cell. Valleys with a barrier of under 15 meV between them count as one. Where two bands cross, the interpolation can make the crossing look like a valley.", "The sums count the calculated bands' states within 1.2 eV of the band edges, with BoltzTraP2's limit on the Fermi function's argument (fd._FD_XMAX) set to 60. For the second set, our script finds the mean squared velocity at each energy in bins of 0.005 meV, on up to eight randomly shifted k-meshes.", "BoltzTraP2 interpolated the bands from 1,346 k-points that symmetry leaves distinct, and misses further points near the edges by about 1 meV. The crystal's lattice planes lie up to 9.0 Å apart, so each k-point near a band edge was put on a line of 16 across the zone, at right angles to those planes. As a check, the sums were repeated with lines of half as many, and with a Fourier series that is smoother from one line to the next, each time with other random shifts. That changes the given tables of Seebeck coefficients and conductivities by 2% or less, with a coefficient's size taken as at least 86 μV/K and at most 500.", "The highest power factor is sought among the dopings of 10¹⁷ to 10²¹ per cm³ that give the coefficient the carriers' own sign, and leave the Fermi level within 0.5 eV of the gap. At 900 K it is still rising at one of those limits."]}, "run_times": {"this_property": ["r²SCAN+SOC single point with band energies, 6 runs (18 atoms, 36 k-points): from 19 s (bands at 7 k-points) to 53 s (bands at 93 k-points) on 16 vCPUs (AMD EPYC), summing to 3.2 min.", "Gaussian-process model of a hybrid's correction to the bands, 3 runs: 1 to 3 s each on 4 vCPUs (Intel Xeon), summing to 6 s.", "HSE06+SOC single point with band energies, 2 runs (18 atoms, 12 k-points, light settings): 1.7 min (bands at 13 k-points) and 2.1 min (bands at 18 k-points) on 16 vCPUs (AMD EPYC).", "r²SCAN+SOC single point with band energies, 11 runs (18 atoms, 36 k-points): from 41 s to 2.3 min (both of those: bands at 104 k-points) on 16 vCPUs (Intel Xeon), summing to 16 min.", "BoltzTraP2, band interpolation and Boltzmann transport, 3 runs (18 atoms, 17 bands): from 27 s (674 irreducible k-points) to 48 s (1,346 irreducible k-points) on 4 vCPUs, summing to 1.8 min.", "BoltzTraP2, band interpolation and search for valleys (18 atoms, 17 bands, 209 irreducible k-points): 5 s on 4 vCPUs (AMD EPYC).", "Together these used 6.3 vCPU-hours."]}}